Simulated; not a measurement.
{"formula": "C12H10N10Zn", "space_group": "P-1", "property": "refractive index and optical absorption", "method": {"name": "r²SCAN+rVV10 by independent particles, moved to HSE06's gap, without excitons, local fields, phonons or spin–orbit coupling", "program": "dft", "known_error": "In our tests on three crystals of molecules or rare-gas atoms the refractive index was 6 to 9% too high, partly because their relaxed cells are denser than the measured ones."}, "notes": ["Local fields, which are strong in a molecule or a molecular ion, would lower the index most along its bonds, and can halve the birefringence.", "The onsets rest on HSE06's gap, which is too narrow in such crystals, and leave out excitons, which lower a real edge and so take back much of that error, or reverse it. In our two tests, that gap lay 0.3 and 0.4 eV above the measured edge of absorption.", "Coordinates of k are in the reciprocal axes of the conventional cell.", "The remaining notes are on the crystal's structure and ground state.", "r²SCAN makes azides too stable beside N₂. So an azide can seem stable though the real one would release energy by giving off N₂.", "In a crystal of molecules, the gap in r²SCAN+rVV10 was typically 35 to 45% narrower than by G₀W₀ in our tests."], "values": {"refractive_index_at_long_wavelengths": 1.82, "electronic_permittivity": 3.32, "refractive_index_at_589_nm": 1.87, "refractive_index_at_589_nm_by_polarisation": {"at 23° from a": 1.6, "at 32° from c": 1.95, "at 19° from b": 2.03}, "birefringence_at_long_wavelengths": 0.395, "birefringence_at_589_nm": 0.435, "abbe_number": 23, "onset_of_direct_absorption_at_1_per_μm_eV": 4.41, "onset_above_band_gap_eV": 0.09, "onset_of_direct_absorption_at_10_per_μm_eV": 4.75, "direct_absorption_at_589_nm_per_μm": 0, "efficiency_of_an_ideal_solar_cell_0.5_μm_thick_by_direct_absorption_percent": 0.0}, "structure": {"cell": {"a": 7.106, "b": 8.894, "c": 11.284, "alpha": 92.88, "beta": 104.25, "gamma": 100.29}, "sites": [["Zn", "2i", 0.2029, 0.3529, 0.2093], ["C", "2i", 0.1715, 0.24, 0.5243], ["C", "2i", 0.1803, 0.3262, 0.6321], ["C", "2i", 0.2366, 0.29, 0.9572], ["C", "2i", 0.2414, 0.1037, 0.5272], ["C", "2i", 0.25, 0.5345, 0.9931], ["C", "2i", 0.263, 0.275, 0.7441], ["C", "2i", 0.2683, 0.5111, 0.8766], ["C", "2i", 0.3244, 0.0558, 0.6403], ["C", "2i", 0.3259, 0.7908, 0.5592], ["C", "2i", 0.3382, 0.1412, 0.7497], ["C", "2i", 0.4362, 0.6845, 0.5995], ["C", "2i", 0.4525, 0.1149, 0.2666], ["N", "2i", 0.04, 0.7984, 0.7994], ["N", "2i", 0.1479, 0.86, 0.8944], ["N", "2i", 0.1957, 0.7854, 0.2516], ["N", "2i", 0.2139, 0.6641, 0.2783], ["N", "2i", 0.2337, 0.5418, 0.3134], ["N", "2i", 0.2297, 0.3953, 0.0421], ["N", "2i", 0.261, 0.3557, 0.8552], ["N", "2i", 0.2582, 0.9227, 0.9838], ["N", "2i", 0.3973, 0.9174, 0.6449], ["N", "2i", 0.426, 0.2553, 0.2922], ["H", "2i", 0.1054, 0.2774, 0.4365], ["H", "2i", 0.1172, 0.4287, 0.6295], ["H", "2i", 0.2225, 0.1681, 0.9655], ["H", "2i", 0.2054, 0.7892, 0.4799], ["H", "2i", 0.2323, 0.0368, 0.4422], ["H", "2i", 0.251, 0.6405, 0.0443], ["H", "2i", 0.2877, 0.5894, 0.8088], ["H", "2i", 0.3654, 0.0343, 0.1897], ["H", "2i", 0.4042, 0.1032, 0.8375], ["H", "2i", 0.428, 0.5711, 0.558]], "relaxed_in": "r²SCAN+rVV10", "starting_structure": "a measured one from the Crystallography Open Database"}, "ground_state": {"method": "r²SCAN+rVV10", "program": "dft", "energy_above_hull_meV_per_atom": 275, "magnetic_order": "none"}, "notes_on_the_results": {"notes": ["Every transition is moved up by 0.91 eV, which makes the least direct gap 4.36 eV, as in HSE06. The band gap in HSE06 is 4.32 eV, and without phonons nothing is absorbed between the two.", "The transition across r²SCAN+rVV10's least direct gap, at a point near k = (0.42, 0.4, −0.3), is forbidden or nearly so: its Kane energy 2|p|²/m is under 0.01 eV. The first transition at that point whose mean Kane energy is 1 eV or more lies 0.76 eV higher.", "The polarisations' onsets lie close together: their spread, from where one reaches 1 per μm to where all do, is 0.06 eV.", "Up to 11 eV, the mean ε₂, smoothed by 0.1 eV, has peaks of 3.9 at 5.9 eV, 6.0 at 6.7 eV and 1.3 at 9.1 eV.", "The remaining notes are on the crystal's structure and ground state.", "Its volume ends 6% smaller than in the measured structure from which it began. The calculation leaves out thermal and zero-point expansion."]}, "run_times": {"this_property": ["HSE06 single point with band energies (66 atoms, 12 k-points, bands at 8 k-points): 41 s on 32 vCPUs (AMD EPYC).", "r²SCAN+rVV10 single point with independent-particle optics (66 atoms, 32 k-points, 282 bands, k·p interpolation between the k-points): 61 s on 16 vCPUs (Intel Xeon).", "r²SCAN+rVV10 single point with independent-particle optics (66 atoms, 32 k-points, 1 k-point for the optics, 93 empty bands): 41 s on 16 vCPUs (AMD EPYC).", "Together these used 49 vCPU-minutes."]}}